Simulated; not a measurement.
{"formula": "Ag6IrF12", "space_group": "R-3", "property": "orbital make-up of the electronic states", "method": {"name": "r²SCAN, with Löwdin's projections of the states", "program": "our DFT code", "known_error": "In our tests on 61 crystals, our DFT code and VASP agreed within 0.05 eV on a centre and 1 point on a share nine times in ten, but another choice of orbitals often changes a share by 10 to 60% of itself, and typically moves a centre by 0.1 eV, or by 0.3 for an early metal's d and 0.7 for a metal's p."}, "notes": ["Our DFT code projects the states on free atoms' orbitals, made orthogonal by Löwdin's method, and our own script averages over energy, so counts and shares are approximate.", "A shell's centre is the mean energy of the middle 80% of its filled states, over all its element's atoms, and its marks are the means around their 10% and 90% points. Its count includes its share of the bonds, so a formally empty shell has one too.", "What a shell has below the lowest energy that is counted, as in the 2s bands of N, O and F, is left out, so its count can be short.", "Energies are from the Fermi level, and states are counted down to −12 eV. A shell may have gaps between its marks, so its centre is a mean and needn't be a level. Weight in a distant band can pull a mark far out, and the centre too.", "Densities of states are of both spins, and are converged to about 5%, except beside narrow peaks and in dips. Those at the Fermi level are averaged over about 0.1 eV, so beside a steep edge they take in its tail.", "The rest of the states lies in shells that aren't named, such as most elements' outer s, or in no orbital, as between the atoms. Most metals' empty p shells aren't projected on, so their neighbours' counts and shares take in part of that weight.", "These states are calculated without spin–orbit coupling, which would split Ir 5d.", "The remaining notes are on the crystal's structure and ground state.", "Without a U, r²SCAN can turn an insulating oxide or halide with moments into a metal.", "The magnetic orders were compared without spin–orbit coupling, which is strong on Ir, and can change which is lowest.", "r²SCAN can give a metal moments that are too large, or that the real one lacks, and can choose the wrong order."], "caution": "The crystal's structure or ground state is in some doubt; see the notes after the results.", "values": {"filled_shells": {"Ag 4d": {"electrons_per_atom": 9.7, "centre_eV": -1.78, "lower_mark_eV": -4.0, "upper_mark_eV": -0.8}, "Ir 5d": {"electrons_per_atom": 6.5, "centre_eV": -3.44, "lower_mark_eV": -7.4, "upper_mark_eV": -0.3}, "F 2p": {"electrons_per_atom": 5.6, "centre_eV": -4.61, "lower_mark_eV": -6.5, "upper_mark_eV": -2.0}}, "states_at_the_fermi_level_per_eV_per_atom": 0.39, "mean_states_per_eV_per_atom_in_ranges_from_the_fermi_level": {"−1.5 to 0 eV": 0.95, "−0.3 to 0 eV": 0.41, "0 to 0.3 eV": 0.51, "0 to 1.5 eV": 0.1}, "shares_at_the_fermi_level_percent": {"Ag 4d": 39, "F 2p": 29, "Ir 5d": 29, "the rest": 3}, "states_at_the_fermi_level_per_eV_per_atom_of_its_element": {"Ag 4d": 0.48, "Ir 5d": 2.12, "F 2p": 0.18}}, "structure": {"cell": {"a": 10.037, "c": 9.741}, "sites": [["Ag", "18f", 0.0386, 0.2497, 0.6487], ["Ir", "3a", 0, 0, 0], ["F", "18f", 0.0197, 0.2273, 0.395], ["F", "18f", 0.0559, 0.1841, 0.8932]], "relaxed_in": "r²SCAN", "starting_structure": "a calculated one from the Open Quantum Materials Database"}, "ground_state": {"method": "r²SCAN", "program": "our DFT code", "energy_above_hull_meV_per_atom": 0, "magnetic_order": "ferromagnetic", "kind_of_order_is_decided_in_this_method": false}, "notes_on_the_results": {"notes": ["Within 1.5 eV of the Fermi level the density of states, per eV and atom and averaged over about 0.1 eV, is highest (1.95) at the lower end of that range. Within 1.5 eV of the Fermi level it is lowest (0.000) at +1.15 eV.", "The remaining notes are on the crystal's structure and ground state.", "The magnetic order is undecided, since the lowest states are too close to rank with confidence.", "The Ir ions lie on a symmetry axis and, by a rough count from the net moment, may have their d level partly filled, and no run started from a Jahn–Teller distortion that alternates from ion to ion. So r²SCAN could have missed a gap that needs such a distortion, or an order of the orbitals or charges.", "Spin–orbit coupling takes the ground state's largest spin moment from 0.50 to 0.25 μB."]}, "run_times": {"this_property": ["Our DFT code, r²SCAN single point with density of states (19 atoms, 6×6×6 k-mesh, 10×10×10 k-mesh for the density of states, spin-polarised): 81 s on 16 vCPUs (AMD EPYC)."]}}